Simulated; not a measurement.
{"formula": "AgTaS3", "space_group": "Cmcm", "property": "point defect", "of": {"defect": "F on S's site", "site": ["S", "4c", 0, 0.8962, 0.25]}, "method": {"name": "HSE06 supercell at one k-point, with the atoms held where r²SCAN left them after a search in PBEsol, and corrected for its size", "program": "VASP 6.6.1, with our DFT code for the band gap and the permittivities, and pydefect 0.10.1 for the correction", "known_error": "Twenty donors' levels were 0.13 eV from measured ones on average, but the eight deeper than 0.1 eV were 0.3 off and the worst 1.2; those tests had no host whose gap r²SCAN closes."}, "notes": ["A shallow level's depth isn't the hybrid's own, since the model takes its mass and permittivity from the study in r²SCAN.", "The values leave out spin–orbit coupling.", "The remaining notes are on the crystal's structure and ground state.", "A real form can lie above another if it is made at high pressure or temperature. DFT can also misrank two forms, as r²SCAN puts rutile above anatase, and hcp Co above bcc.", "r²SCAN puts Cu's and Ag's filled d levels too high, so such a compound's gap is typically 0.6 to 1.1 eV too narrow, and can close."], "caution": "Some of these results are doubtful; see the notes after them.", "structure": {"cell": {"a": 3.387, "b": 14.139, "c": 7.781}, "sites": [["Ag", "4a", 0, 0, 0], ["Ta", "4c", 0, 0.2627, 0.25], ["S", "4c", 0, 0.8962, 0.25], ["S", "8f", 0, 0.3266, 0.5707]], "relaxed_in": "r²SCAN", "starting_structure": "a measured one from the Crystallography Open Database"}, "values": {"host_band_gap_eV": 0.39, "stable_charges": [1, 0], "transition_levels": [{"charges": "+1/0", "above_valence_band_eV": 0.36, "below_conduction_band_eV": 0.03, "kind": "shallow donor"}]}, "ground_state": {"method": "r²SCAN", "program": "our DFT code", "energy_above_hull_meV_per_atom": 11, "magnetic_order": "none"}, "notes_on_the_results": {"notes": ["Charges from +1 to −1 were calculated, in a supercell of 50 atoms whose images lie 10.3 Å apart. There, at one mean-value k-point, away from Γ, VASP relaxed eleven defect structures with PBEsol, and then, with r²SCAN, the best at each charge that the defect held. A relaxation stops, often at its first step in the second functional, once it is predicted to gain under 4 meV more in the first or 8 meV in the second, and that gain is counted. One that runs out of steps may have up to 50 meV left. The size correction (after Kumagai and Oba) uses a static permittivity of 12 to 20 by axis, from our DFT code's perturbation theory with r²SCAN. That functional gives this crystal next to no gap, so the permittivity is a rough one, from a coarse k-mesh that avoids the points of high symmetry, and with the response to a field in HSE06. Of two sites it is on the one that is lowest at a charge of +1, by 0.22 eV in PBEsol. Its other charges were started only there, and on another site its levels may differ.", "VASP then ran HSE06 on two of the defect's structures and on the perfect cell, with the atoms held. Those are the states that were stable in r²SCAN or might become so, and the hybrid hasn't tested any other charge. The valence-band top is the perfect cell's highest level, moved by r²SCAN's step from its k-point to the true top, and the gap of 0.4 eV is HSE06's by our DFT code.", "As the Fermi level rises through the gap, the defect's charge goes from +1 to 0. (+1/0) is shallow: no deeper state of its electron was found, and a hydrogen-like model with a calculated band mass of 0.47 free-electron masses binds it by roughly 0.027 eV. No negative state was found to be stable in the gap.", "Counting from the valence-band top, the study from r²SCAN's energies, in the same gap, has (+1/0) shallow, about 0.027 eV from the conduction-band bottom by a hydrogen-like model.", "At a charge of +1, it has 2 Ta at 2.15 Å, where S had 2 Ag at 2.44 Å and 2 Ta at 2.54 Å (of which 2 Ag are now 3.59 Å away), and lies 0.6 Å off the site, and 2 Ag atoms have moved 1.6 Å away from the defect's site.", "In HSE06 some of the charge is in a band at a charge of 0, so that state is left out.", "At a charge of −1 the extra electrons spread widely from each of the search's usual starting structures that settled in PBEsol, whose conduction band lies too low. So four distorted starting structures were relaxed again at a k-point where that band lies 0.40 eV higher. None gave a settled structure with those electrons localised in the gap. A DX centre isn't ruled out.", "These further numbers aren't settled. A state at a charge of 0 isn't counted, since some of the charge is in a band. If it is counted, then by HSE06's own states, at +1 and 0, (+1/0) lies 0.39 eV inside the conduction band. The energy of so spread an electron depends on the cell. At its one k-point, the perfect crystal's lowest empty level lies 0.53 eV above the conduction-band bottom, and the electron gains up to 0.14 eV by exchange with itself.", "With so narrow a gap in r²SCAN the bands are far from parabolic, so the band mass is rough, and so is a shallow level's depth. Only the nearest neighbours are listed, so longer bonds may be left out.", "In r²SCAN the crystal's bands meet or nearly do, so its step to the valence-band top is rough.", "The remaining notes are on the crystal's structure and ground state.", "The crystal lies 11 meV per atom above another structure of this formula, one from our own calculations in space group P-1."]}, "run_times": {"this_property": ["Our DFT code, r²SCAN single point (10 atoms, 60 k-points): 10 s on 4 vCPUs (Intel Xeon).", "Our DFT code, HSE06 single point with band energies, 2 runs (10 atoms, 80 k-points): 31 s (bands at 1 k-point) and 58 s (bands at 6 k-points) on 16 vCPUs (AMD EPYC).", "Our DFT code, HSE06 single point (10 atoms, 80 k-points): 23 s on 16 vCPUs (AMD EPYC).", "Our DFT code, r²SCAN single point with band energies (10 atoms, 108 k-points, bands at 4 k-points): 14 s on 4 vCPUs (Intel Xeon).", "Our DFT code, r²SCAN DFPT permittivity and Born charges with their ground state, stopped by an error (10 atoms, 60 k-points): 3.4 min on 16 vCPUs (Intel Xeon).", "Our DFT code, HSE06 DFPT permittivity and Born charges with their ground state (10 atoms, 60 k-points): 7.6 min on 32 vCPUs (AMD EPYC).", "Our DFT code, r²SCAN DFPT Γ-point phonons with their ground state (10 atoms, 60 k-points): 8.9 min on 16 vCPUs (Intel Xeon).", "pydefect, finite-size charge corrections, 11 runs: 2 s each on 4 vCPUs, summing to 22 s.", "Its runs, timed or not, include those on the perfect crystal, and the semilocal search for the defect's structures."]}}